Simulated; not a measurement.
{"series": "recombinative desorption, as the site's atoms change (reaction: H* + H* → H₂(g); crystal: Si; face: (001)-2×1; cover of the other sites: H; site: neighbouring atoms of two dimers in one row)", "what_changes": "the site's atoms", "about": "These values are gathered from the members' own records, and the series may have further members that aren't given here. A pair of members is compared in the methods that have both. The methods disagree on it if two put it in opposite orders, each by more than any stated margin, and it's otherwise too close to tell if one is within that margin. Signs are counted likewise. A percentage is null where the mean size is within the margin. Agreement between methods doesn't show that they're right.", "quantities": [{"quantity": "the barrier from the lowest earlier minimum on the surface to the saddle, in eV", "methods_and_checks": [{"for": ["at neighbouring atoms of two dimers in one row (Ge–H and Ge–H)", "at neighbouring atoms of two dimers in one row (Si–H and Ge–H)", "at neighbouring atoms of two dimers in one row (Si–H and Si–H)"], "about": "Plane-wave PAW DFT on slabs in the DFT code, with no zero-point terms. A learned potential proposed the structures, r²SCAN+rVV10 converged them, and any other method is a single point on those. This sort of step missed our check against measurements. Against 6 measured barriers to the desorption of H₂ from Si, Ge and diamond, and of HCl and HBr from Ge, with zero-point terms added and the lowest of our mechanisms for each, r²SCAN+rVV10 was off by 0.33 eV on average (15% of their mean size), and too high in 4. On the same structures the error was 0.34 eV (15%) in HSE06-D3(BJ), 0.43 eV (19%) in rev-vdW-DF2, 0.49 eV (21%) in RPBE. Of 8 differences over 0.3 eV between those cases, r²SCAN+rVV10 had the right sign in 8, and was off by 0.63 eV (39%) on average. Most of the references rest on desorption peaks with an assumed prefactor, and are uncertain by about 15%. The largest misses, on diamond, are each for one mechanism. RPBE has no dispersion term, so can put a state that dispersion binds, as it does a large adsorbed molecule, far too high. The methods' agreement is therefore also counted without it."}, {"for": ["at neighbouring atoms of two dimers in one row (Si–H and C–H)", "at neighbouring atoms of two dimers in one row (Si–H and Sn–H)"], "about": "Plane-wave PAW DFT on slabs in the DFT code, with no zero-point terms. A learned potential proposed the structures, r²SCAN+rVV10 converged them, and any other method is a single point on those. This sort of step missed our check against measurements. Against 6 measured barriers to the desorption of H₂ from Si, Ge and diamond, and of HCl and HBr from Ge, with zero-point terms added and the lowest of our mechanisms for each, r²SCAN+rVV10 was off by 0.33 eV on average (15% of their mean size), and too high in 4. On the same structures the error was 0.34 eV (15%) in HSE06-D3(BJ), 0.43 eV (19%) in rev-vdW-DF2, 0.49 eV (21%) in RPBE. Of 8 differences over 0.3 eV between those cases, r²SCAN+rVV10 had the right sign in 8, and was off by 0.63 eV (39%) on average. Most of the references rest on desorption peaks with an assumed prefactor, and are uncertain by about 15%. The largest misses, on diamond, are each for one mechanism. RPBE has no dispersion term, so can put a state that dispersion binds, as it does a large adsorbed molecule, far too high. The methods' agreement is therefore also counted without it. A value “on a cluster” is a hybrid's on the slab, corrected to the named method on a cluster that is cut from it, and so isn't independent of that hybrid's."}], "members": [{"member": "at neighbouring atoms of two dimers in one row (Ge–H and Ge–H)", "r²SCAN+rVV10": 1.69, "HSE06-D3(BJ)": 1.73, "rev-vdW-DF2": 1.37, "RPBE": 1.41}, {"member": "at neighbouring atoms of two dimers in one row (Si–H and C–H)", "r²SCAN+rVV10": 3.15, "CCSD(T) on a cluster": 3.36, "HSE06-D3(BJ)": 3.22, "rev-vdW-DF2": 2.9, "RPBE": 2.98, "ωB97M-V on a cluster": 3.64}, {"member": "at neighbouring atoms of two dimers in one row (Si–H and Ge–H)", "r²SCAN+rVV10": 2.01, "HSE06-D3(BJ)": 2.02, "rev-vdW-DF2": 1.72, "RPBE": 1.76}, {"member": "at neighbouring atoms of two dimers in one row (Si–H and Si–H)", "r²SCAN+rVV10": 2.33, "HSE06-D3(BJ)": 2.31, "rev-vdW-DF2": 2.08, "RPBE": 2.13, "ωB97M-V": 2.84}, {"member": "at neighbouring atoms of two dimers in one row (Si–H and Sn–H)", "r²SCAN+rVV10": 1.64, "HSE06-D3(BJ)": 1.65, "rev-vdW-DF2": 1.34, "RPBE": 1.38, "ωB97M-V on a cluster": 2.08}], "agreement": {"margin": 0.03, "all methods but RPBE and CCSD(T) on a cluster and ωB97M-V on a cluster": {"on_each_member's_sign": {"agree": 5, "disagree": 0}, "on_each_pair's_order": {"agree": 9, "disagree": 0, "too_close_to_tell": 1}}, "all methods": {"on_each_member's_sign": {"agree": 5, "disagree": 0}, "on_each_pair's_order": {"agree": 9, "disagree": 0, "too_close_to_tell": 1}}, "HSE06-D3(BJ) against r²SCAN+rVV10": {"on_each_member's_sign": {"agree": 5, "disagree": 0}, "on_each_pair's_order": {"agree": 10, "disagree": 0}, "mean_difference": 0.022, "mean_absolute_difference_as_percent_of_the_mean_size": 1.4, "mean_absolute_difference_in_changes_between_members_as_percent_of_their_mean_size": 5.7}, "rev-vdW-DF2 against r²SCAN+rVV10": {"on_each_member's_sign": {"agree": 5, "disagree": 0}, "on_each_pair's_order": {"agree": 9, "disagree": 0, "too_close_to_tell": 1}, "mean_difference": -0.282, "mean_absolute_difference_as_percent_of_the_mean_size": 13.0, "mean_absolute_difference_in_changes_between_members_as_percent_of_their_mean_size": 5.2}, "RPBE against r²SCAN+rVV10": {"on_each_member's_sign": {"agree": 5, "disagree": 0}, "on_each_pair's_order": {"agree": 9, "disagree": 0, "too_close_to_tell": 1}, "mean_difference": -0.232, "mean_absolute_difference_as_percent_of_the_mean_size": 10.7, "mean_absolute_difference_in_changes_between_members_as_percent_of_their_mean_size": 7.7}, "ωB97M-V on a cluster against r²SCAN+rVV10": {"on_each_member's_sign": {"agree": 2, "disagree": 0}, "on_each_pair's_order": {"agree": 1, "disagree": 0}, "mean_difference": 0.465, "mean_absolute_difference_as_percent_of_the_mean_size": 19.4, "mean_absolute_difference_in_changes_between_members_as_percent_of_their_mean_size": 3.3}}}, {"quantity": "the largest rise on the whole way from the reactants to the products, any desorption included, in eV", "methods_and_checks": [{"for": ["at neighbouring atoms of two dimers in one row (Ge–H and Ge–H)", "at neighbouring atoms of two dimers in one row (Si–H and Ge–H)", "at neighbouring atoms of two dimers in one row (Si–H and Si–H)"], "about": "Plane-wave PAW DFT on slabs in the DFT code, with no zero-point terms. A learned potential proposed the structures, r²SCAN+rVV10 converged them, and any other method is a single point on those. This sort of step missed our check against measurements. Against 6 measured barriers to the desorption of H₂ from Si, Ge and diamond, and of HCl and HBr from Ge, with zero-point terms added and the lowest of our mechanisms for each, r²SCAN+rVV10 was off by 0.33 eV on average (15% of their mean size), and too high in 4. On the same structures the error was 0.34 eV (15%) in HSE06-D3(BJ), 0.43 eV (19%) in rev-vdW-DF2, 0.49 eV (21%) in RPBE. Of 8 differences over 0.3 eV between those cases, r²SCAN+rVV10 had the right sign in 8, and was off by 0.63 eV (39%) on average. Most of the references rest on desorption peaks with an assumed prefactor, and are uncertain by about 15%. The largest misses, on diamond, are each for one mechanism. RPBE has no dispersion term, so can put a state that dispersion binds, as it does a large adsorbed molecule, far too high. The methods' agreement is therefore also counted without it."}, {"for": ["at neighbouring atoms of two dimers in one row (Si–H and C–H)", "at neighbouring atoms of two dimers in one row (Si–H and Sn–H)"], "about": "Plane-wave PAW DFT on slabs in the DFT code, with no zero-point terms. A learned potential proposed the structures, r²SCAN+rVV10 converged them, and any other method is a single point on those. This sort of step missed our check against measurements. Against 6 measured barriers to the desorption of H₂ from Si, Ge and diamond, and of HCl and HBr from Ge, with zero-point terms added and the lowest of our mechanisms for each, r²SCAN+rVV10 was off by 0.33 eV on average (15% of their mean size), and too high in 4. On the same structures the error was 0.34 eV (15%) in HSE06-D3(BJ), 0.43 eV (19%) in rev-vdW-DF2, 0.49 eV (21%) in RPBE. Of 8 differences over 0.3 eV between those cases, r²SCAN+rVV10 had the right sign in 8, and was off by 0.63 eV (39%) on average. Most of the references rest on desorption peaks with an assumed prefactor, and are uncertain by about 15%. The largest misses, on diamond, are each for one mechanism. RPBE has no dispersion term, so can put a state that dispersion binds, as it does a large adsorbed molecule, far too high. The methods' agreement is therefore also counted without it. A value “on a cluster” is a hybrid's on the slab, corrected to the named method on a cluster that is cut from it, and so isn't independent of that hybrid's."}], "members": [{"member": "at neighbouring atoms of two dimers in one row (Ge–H and Ge–H)", "r²SCAN+rVV10": 1.72, "HSE06-D3(BJ)": 1.77, "rev-vdW-DF2": 1.54, "RPBE": 1.43}, {"member": "at neighbouring atoms of two dimers in one row (Si–H and C–H)", "r²SCAN+rVV10": 3.15, "CCSD(T) on a cluster": 3.36, "HSE06-D3(BJ)": 3.22, "rev-vdW-DF2": 2.9, "RPBE": 2.98, "ωB97M-V on a cluster": 3.64}, {"member": "at neighbouring atoms of two dimers in one row (Si–H and Ge–H)", "r²SCAN+rVV10": 2.01, "HSE06-D3(BJ)": 2.05, "rev-vdW-DF2": 1.89, "RPBE": 1.76}, {"member": "at neighbouring atoms of two dimers in one row (Si–H and Si–H)", "r²SCAN+rVV10": 2.33, "HSE06-D3(BJ)": 2.33, "rev-vdW-DF2": 2.24, "RPBE": 2.13, "ωB97M-V": 2.84}, {"member": "at neighbouring atoms of two dimers in one row (Si–H and Sn–H)", "r²SCAN+rVV10": 1.69, "HSE06-D3(BJ)": 1.72, "rev-vdW-DF2": 1.35, "RPBE": 1.38, "ωB97M-V on a cluster": 2.08}], "agreement": {"margin": 0.03, "all methods but RPBE and CCSD(T) on a cluster and ωB97M-V on a cluster": {"on_each_member's_sign": {"agree": 5, "disagree": 0}, "on_each_pair's_order": {"agree": 9, "disagree": 0, "too_close_to_tell": 1}}, "all methods": {"on_each_member's_sign": {"agree": 5, "disagree": 0}, "on_each_pair's_order": {"agree": 9, "disagree": 0, "too_close_to_tell": 1}}, "HSE06-D3(BJ) against r²SCAN+rVV10": {"on_each_member's_sign": {"agree": 5, "disagree": 0}, "on_each_pair's_order": {"agree": 9, "disagree": 0, "too_close_to_tell": 1}, "mean_difference": 0.038, "mean_absolute_difference_as_percent_of_the_mean_size": 1.7, "mean_absolute_difference_in_changes_between_members_as_percent_of_their_mean_size": 4.5}, "rev-vdW-DF2 against r²SCAN+rVV10": {"on_each_member's_sign": {"agree": 5, "disagree": 0}, "on_each_pair's_order": {"agree": 9, "disagree": 0, "too_close_to_tell": 1}, "mean_difference": -0.196, "mean_absolute_difference_as_percent_of_the_mean_size": 9.0, "mean_absolute_difference_in_changes_between_members_as_percent_of_their_mean_size": 17.8}, "RPBE against r²SCAN+rVV10": {"on_each_member's_sign": {"agree": 5, "disagree": 0}, "on_each_pair's_order": {"agree": 9, "disagree": 0, "too_close_to_tell": 1}, "mean_difference": -0.244, "mean_absolute_difference_as_percent_of_the_mean_size": 11.2, "mean_absolute_difference_in_changes_between_members_as_percent_of_their_mean_size": 10.5}, "ωB97M-V on a cluster against r²SCAN+rVV10": {"on_each_member's_sign": {"agree": 2, "disagree": 0}, "on_each_pair's_order": {"agree": 1, "disagree": 0}, "mean_difference": 0.44, "mean_absolute_difference_as_percent_of_the_mean_size": 18.2, "mean_absolute_difference_in_changes_between_members_as_percent_of_their_mean_size": 6.8}}}, {"quantity": "the reaction energy, in eV", "methods_and_checks": [{"for": ["at neighbouring atoms of two dimers in one row (Ge–H and Ge–H)", "at neighbouring atoms of two dimers in one row (Si–H and Ge–H)", "at neighbouring atoms of two dimers in one row (Si–H and Si–H)"], "about": "Plane-wave PAW DFT on slabs in the DFT code, with no zero-point terms. A learned potential proposed the structures, r²SCAN+rVV10 converged them, and any other method is a single point on those. This sort of step missed our check against measurements. Against 6 measured barriers to the desorption of H₂ from Si, Ge and diamond, and of HCl and HBr from Ge, with zero-point terms added and the lowest of our mechanisms for each, r²SCAN+rVV10 was off by 0.33 eV on average (15% of their mean size), and too high in 4. On the same structures the error was 0.34 eV (15%) in HSE06-D3(BJ), 0.43 eV (19%) in rev-vdW-DF2, 0.49 eV (21%) in RPBE. Of 8 differences over 0.3 eV between those cases, r²SCAN+rVV10 had the right sign in 8, and was off by 0.63 eV (39%) on average. Most of the references rest on desorption peaks with an assumed prefactor, and are uncertain by about 15%. The largest misses, on diamond, are each for one mechanism. RPBE has no dispersion term, so can put a state that dispersion binds, as it does a large adsorbed molecule, far too high. The methods' agreement is therefore also counted without it."}, {"for": ["at neighbouring atoms of two dimers in one row (Si–H and C–H)", "at neighbouring atoms of two dimers in one row (Si–H and Sn–H)"], "about": "Plane-wave PAW DFT on slabs in the DFT code, with no zero-point terms. A learned potential proposed the structures, r²SCAN+rVV10 converged them, and any other method is a single point on those. This sort of step missed our check against measurements. Against 6 measured barriers to the desorption of H₂ from Si, Ge and diamond, and of HCl and HBr from Ge, with zero-point terms added and the lowest of our mechanisms for each, r²SCAN+rVV10 was off by 0.33 eV on average (15% of their mean size), and too high in 4. On the same structures the error was 0.34 eV (15%) in HSE06-D3(BJ), 0.43 eV (19%) in rev-vdW-DF2, 0.49 eV (21%) in RPBE. Of 8 differences over 0.3 eV between those cases, r²SCAN+rVV10 had the right sign in 8, and was off by 0.63 eV (39%) on average. Most of the references rest on desorption peaks with an assumed prefactor, and are uncertain by about 15%. The largest misses, on diamond, are each for one mechanism. RPBE has no dispersion term, so can put a state that dispersion binds, as it does a large adsorbed molecule, far too high. The methods' agreement is therefore also counted without it. A value “on a cluster” is a hybrid's on the slab, corrected to the named method on a cluster that is cut from it, and so isn't independent of that hybrid's."}], "members": [{"member": "at neighbouring atoms of two dimers in one row (Ge–H and Ge–H)", "r²SCAN+rVV10": 1.72, "HSE06-D3(BJ)": 1.77, "rev-vdW-DF2": 1.54, "RPBE": 1.39}, {"member": "at neighbouring atoms of two dimers in one row (Si–H and C–H)", "r²SCAN+rVV10": 2.74, "HSE06-D3(BJ)": 2.89, "rev-vdW-DF2": 2.61, "RPBE": 2.49}, {"member": "at neighbouring atoms of two dimers in one row (Si–H and Ge–H)", "r²SCAN+rVV10": 2.01, "HSE06-D3(BJ)": 2.05, "rev-vdW-DF2": 1.89, "RPBE": 1.74}, {"member": "at neighbouring atoms of two dimers in one row (Si–H and Si–H)", "r²SCAN+rVV10": 2.31, "HSE06-D3(BJ)": 2.33, "rev-vdW-DF2": 2.24, "RPBE": 2.09, "ωB97M-V": 2.71}, {"member": "at neighbouring atoms of two dimers in one row (Si–H and Sn–H)", "r²SCAN+rVV10": 1.69, "HSE06-D3(BJ)": 1.72, "rev-vdW-DF2": 1.35, "RPBE": 1.23, "ωB97M-V on a cluster": 1.89}], "agreement": {"margin": 0.03, "all methods but RPBE and ωB97M-V on a cluster": {"on_each_member's_sign": {"agree": 5, "disagree": 0}, "on_each_pair's_order": {"agree": 9, "disagree": 0, "too_close_to_tell": 1}}, "all methods": {"on_each_member's_sign": {"agree": 5, "disagree": 0}, "on_each_pair's_order": {"agree": 9, "disagree": 0, "too_close_to_tell": 1}}, "HSE06-D3(BJ) against r²SCAN+rVV10": {"on_each_member's_sign": {"agree": 5, "disagree": 0}, "on_each_pair's_order": {"agree": 9, "disagree": 0, "too_close_to_tell": 1}, "mean_difference": 0.058, "mean_absolute_difference_as_percent_of_the_mean_size": 2.8, "mean_absolute_difference_in_changes_between_members_as_percent_of_their_mean_size": 10.4}, "rev-vdW-DF2 against r²SCAN+rVV10": {"on_each_member's_sign": {"agree": 5, "disagree": 0}, "on_each_pair's_order": {"agree": 9, "disagree": 0, "too_close_to_tell": 1}, "mean_difference": -0.168, "mean_absolute_difference_as_percent_of_the_mean_size": 8.0, "mean_absolute_difference_in_changes_between_members_as_percent_of_their_mean_size": 22.3}, "RPBE against r²SCAN+rVV10": {"on_each_member's_sign": {"agree": 5, "disagree": 0}, "on_each_pair's_order": {"agree": 9, "disagree": 0, "too_close_to_tell": 1}, "mean_difference": -0.306, "mean_absolute_difference_as_percent_of_the_mean_size": 14.6, "mean_absolute_difference_in_changes_between_members_as_percent_of_their_mean_size": 20.8}}}]}